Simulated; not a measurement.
{"step": "Ge–H + H in a bond of the channel → bare Ge + H₂, in a cell of charge +1", "site": "a dangling bond on Ge, backed by three Si", "place": "0.5 Å into the Si₀.₇₅Ge₀.₂₅ from interface 2, relaxed Si₀.₇₅Ge₀.₂₅(001) under SiO₂", "stack": "SiO₂ on relaxed Si₀.₇₅Ge₀.₂₅(001)", "series": ["H that takes the H off one passivated site (at H109, a dangling bond on Ge, backed by three Si) in a stack of SiO₂ on relaxed Si₀.₇₅Ge₀.₂₅(001), by that H", "the step X–H + H in a bond of the channel → bare X + H₂, in a cell of charge +1 (X is the site's own atom), at the dangling bonds in a stack of SiO₂ on relaxed Si₀.₇₅Ge₀.₂₅(001)", "X–H + H in a bond of the channel → bare X + H₂, in a cell of charge +1 (X is the site's own atom), at the dangling bond that H109 leaves in a stack of SiO₂ on relaxed Si₀.₇₅Ge₀.₂₅(001), and in stacks of the same bonding, by the channel's share of Ge"], "model": "The clean cell has 212 atoms and is 11.0 × 11.0 Å in the plane. It repeats 18 Å of Si₀.₇₅Ge₀.₂₅ and 12 Å of amorphous SiO₂, with no vacuum. In the plane the Si₀.₇₅Ge₀.₂₅ has r²SCAN's lattice constant (a = 5.495 Å). The alloy is ordered, but its atoms that bond to the film's anions are all Si, and those that bear H are Ge. Its band edges are those of a 16-atom cell of another order, which in r²SCAN lay within 0.06 eV (about 10% of the gap) of the mean of six random 64-atom ones. The film is one small, fully bonded network of about 2.3 g/cm³, which stands in for the glass. The channel's atoms with one, two and three bonds to O number 5, 2 and 1 at interface 1, and 4, 3 and 2 at interface 2. The cell has the bonds of a model of SiO₂ on relaxed Si₀.₅Ge₀.₅(001). That is one of 48 networks that were annealed by switching bonds under a model of springs, with four H atoms on chosen sorts of site. The learned potential PET-MAD relaxed the lowest, and r²SCAN chose among eight for a low energy, a clean gap, a small field in the channel and a usual density. The cell was aged until 47 anneals and pushes with PET-MAD proposed nothing that r²SCAN put 0.01 eV lower. r²SCAN then relaxed its atoms and its period. A real interface has many local structures, and this is only one. The alloy's order has two planes of pure Si and two of half Ge in turn, which a trend with depth will follow.", "method": "Plane-wave PAW DFT in our DFT code, with waves that fade out about a cutoff of 510 eV and end at 561, the one k-point (¼, ¼, ¼) and 0.01 eV of Gaussian smearing. A model of springs sketched routes for this step, with its possible partners and the sides from which they meet. A learned potential followed those, and proposed 3 routes. The meta-GGA r²SCAN took a single point at each one's top, and relaxed the ends of each, with all atoms free in a fixed lattice. It ran a climbing-image nudged elastic band of five inner images on 2 of them, and the one with about the lowest top is given, with a preference for the named bonds and for low ends. The screened hybrid HSE06 then relaxed that route's ends and band again. The values in the double range-separated hybrid HISS are single points on HSE06's structures. A charge's periodic images are removed by this study's own solution of Komsa and Pasquarello's model for layered dielectrics. A band edge is the bulk's in the same functional, lined up by the potential in its layer. Every functional's start, top and end were solved with a search for lower electronic states. This is one step at one site of one model, and another mechanism can be lower. The energies have no vibrations, tunnelling or temperature.", "known_errors": "Against 10 measured activation energies of H₂'s reaction with dangling bonds and of the H's loss, with zero-point terms, HSE06 was 0.35 eV off on average (16% of their size). That missed our marks, but beat predicting no change between like cases. The others' mean misses were: HISS 0.36 eV (17%), r²SCAN 0.39 eV (18%). At the Si and Ge of a channel, its barriers counted from H₂ in the gas were on average 0.33 eV too low (21%), and its energies to free an H atom 0.48 eV too high (18%). Some of the measured barriers count from H₂ dissolved in the oxide, which could move that first error by 0.1 eV (6%) either way. Those are all in Si, SiGe, SiC or SiO₂, and no other material's, passivant's or step's energy was checked. In 162 cases drawn at random, a wider search from another seed found a top over 0.1 eV lower in r²SCAN for 11, by up to 1.05 eV (65% of its barrier). In 124 cases, VASP's r²SCAN barrier on the same structures differed by 0.01 eV on average (0.9%). A site alone was relaxed once from the clean stack's structure, with no search for lower forms. ", "notes": ["In HSE06 and r²SCAN an atom over 5 Å away moves by over 0.4 Å between the ends, so the energies may include a change in the stack itself.", "In r²SCAN another route's start, with the reactants placed otherwise, lies 0.16 eV under this one's, so the barrier from there is that much higher."], "conventions": "The reaction energy is the end's less the start's. Each is this route's own local minimum, with the reactants or the products side by side, and their lowest form can lie well under it. Atoms keep their numbers in the clean stack, but for added ones and the site's own H, which follow those, and z runs across the layers. Each near atom is given in one periodic image, so a bond may cross the cell's edge. An IAO charge is an atom's charge in our DFT code's intrinsic atomic orbitals. This thin cell's gap is wider than the bulk's, so it can hold a carrier on atoms that it would leave in a thick layer.", "bonds_in_HSE06": {"broken": ["Ge3–H213", "Si10–H214", "Si19–H214"], "formed": ["Si10–Si19", "H213–H214"]}, "barrier_eV": {"HSE06": 1.44, "HISS": 1.65, "r²SCAN": 1.38}, "reverse_barrier_eV": {"HSE06": 0.67, "HISS": 0.81, "r²SCAN": 0.55}, "reaction_energy_eV": {"HSE06": 0.77, "HISS": 0.85, "r²SCAN": 0.82}, "eV over the neutral dangling bond alone, H₂ in the gas and a hole at the valence edge of Si₀.₇₅Ge₀.₂₅": {"start": {"HSE06": -0.46, "HISS": -0.72, "r²SCAN": -0.26}, "top": {"HSE06": 0.97, "HISS": 0.93, "r²SCAN": 1.12}, "end": {"HSE06": 0.3, "HISS": 0.12, "r²SCAN": 0.57}}, "agreement_of_the_functionals": {"spread_of_the_barrier": "0.27 eV, or 19% of HSE06's barrier", "all_give_the_reaction_energy_one_sign": true}, "paths": {"HSE06": {"distance_along_it_angstrom": [0.0, 0.93, 1.82, 3.22, 4.37, 5.0, 6.08], "uncorrected_energy_eV": [0.0, 0.33, 1.43, 0.84, 0.74, 0.74, 0.74], "lengths_angstrom": {"Ge3–H213": [1.52, 1.53, 1.74, 2.03, 2.07, 2.07, 2.06], "Si10–Si19": [3.27, 3.0, 2.65, 2.46, 2.44, 2.43, 2.43], "Si10–H214": [1.68, 1.7, 2.08, 2.87, 3.46, 3.47, 3.55], "Si11–H214": [3.03, 2.81, 2.64, 2.81, 3.26, 3.29, 3.53], "Si19–H214": [1.65, 1.68, 1.97, 2.95, 3.79, 3.81, 3.81], "H213–H214": [3.07, 2.08, 1.0, 0.78, 0.77, 0.77, 0.77]}}, "r²SCAN": {"distance_along_it_angstrom": [0.0, 0.81, 1.85, 3.3, 4.43, 5.71, 6.77], "uncorrected_energy_eV": [0.0, 0.23, 1.38, 0.9, 0.81, 0.8, 0.79], "lengths_angstrom": {"Ge3–H213": [1.52, 1.53, 1.75, 2.04, 2.1, 2.08, 2.08], "Si10–Si19": [3.27, 3.07, 2.65, 2.46, 2.44, 2.43, 2.43], "Si10–H214": [1.68, 1.68, 2.07, 2.9, 3.67, 3.44, 3.55], "Si11–H214": [3.03, 2.87, 2.68, 2.85, 3.41, 3.28, 3.55], "Si19–H214": [1.66, 1.69, 2.02, 3.0, 4.01, 3.8, 3.84], "H213–H214": [3.07, 2.25, 0.98, 0.77, 0.77, 0.77, 0.77]}}}, "hydrogen's_vibrations_in_r²SCAN": {"moving_atoms_with_all_others_held": ["H213", "H214"], "harmonic_modes_per_cm": {"start": [558, 575, 618, 737, 1585, 2126], "top": ["391i", 466, 825, 945, 1148, 1366], "end": [203, 272, 348, 583, 734, 3992]}, "zero_point_energy_to_add_eV": {"barrier": {"H": -0.09, "D": -0.064}, "reverse_barrier": {"H": -0.086, "D": -0.061}, "reaction_energy": {"H": -0.004, "D": -0.003}}}, "rates": {"about": "Estimates as (kT/h) exp(−barrier/kT), with any zero-point term above, and with no entropy or tunnelling. They are for atoms that already lie as at that end, so the supply of a reactant isn't in them. A barrier under 0.15 eV has none, nor has a path with no top between its ends, or an end that is held or that lies over a dip. The isotope ratio is from the harmonic partition functions of the modes above. An error of 0.1 eV is a factor of 18 at 125 °C, and of 6 at 400 °C.", "forward at 125 °C": {"log10_per_second": {"HSE06": -4.2, "HISS": -6.8, "r²SCAN": -3.4}, "spread_in_decades": 3.4, "rate_over_that_with_D_for_every_moving_H": 2.5}, "forward at 400 °C": {"log10_per_second": {"HSE06": 3.0, "HISS": 1.5, "r²SCAN": 3.5}, "spread_in_decades": 2.0, "rate_over_that_with_D_for_every_moving_H": 1.8}, "reverse at 125 °C": {"log10_per_second": {"HSE06": 5.5, "HISS": 3.8, "r²SCAN": 7.0}, "spread_in_decades": 3.2, "rate_over_that_with_D_for_every_moving_H": 3.5}, "reverse at 400 °C": {"log10_per_second": {"HSE06": 8.8, "HISS": 7.7, "r²SCAN": 9.7}, "spread_in_decades": 2.0, "rate_over_that_with_D_for_every_moving_H": 2.5}}, "electrons_in_HSE06": {"gap of Si₀.₇₅Ge₀.₂₅, eV": 1.01, "start": {"iao_charges": {"H213": -0.04, "H214": -0.14, "Ge3": -0.03, "Si11": -0.08, "Si19": 0.22}, "localised orbitals over the valence edge of Si₀.₇₅Ge₀.₂₅": [{"eV": 0.92, "spin": "both", "filling": 0.0, "largest_shares": {"Si19": 0.15, "Si10": 0.12, "H214": 0.09, "Si18": 0.04}}]}, "top": {"iao_charges": {"H213": -0.04, "H214": 0.07, "Ge3": 0.07, "Si11": -0.09, "Si19": 0.01}, "localised orbitals over the valence edge of Si₀.₇₅Ge₀.₂₅": [{"eV": 0.47, "spin": "both", "filling": 0.0, "largest_shares": {"Ge3": 0.14, "H214": 0.12, "Si19": 0.1, "H213": 0.08}}]}, "end": {"iao_charges": {"H213": 0.09, "H214": 0.07, "Ge3": 0.16, "Si11": -0.08, "Si19": -0.04}, "localised orbitals over the valence edge of Si₀.₇₅Ge₀.₂₅": [{"eV": 0.99, "spin": "both", "filling": 0.0, "largest_shares": {"Ge3": 0.1, "Si12": 0.04, "H214": 0.04, "Si11": 0.04}}]}}, "ends_in_HSE06": {"start": [{"atom": "H213", "bonds_angstrom": {"Ge3": 1.525}}, {"atom": "H214", "bonds_angstrom": {"Si19": 1.65, "Si10": 1.684}, "bond_angles_degrees": [156.9]}, {"atom": "Ge3", "bonds_angstrom": {"H213": 1.525, "Si108": 2.328, "Si12": 2.393, "Si11": 2.43}, "bond_angles_degrees": [95.4, 106.8, 108.2, 109.8, 112.7, 122.0]}, {"atom": "Si11", "bonds_angstrom": {"Si19": 2.326, "Si8": 2.375, "Si24": 2.378, "Ge3": 2.43}, "bond_angles_degrees": [100.3, 101.7, 103.5, 113.2, 114.1, 120.3]}, {"atom": "Si19", "bonds_angstrom": {"H214": 1.65, "Si11": 2.326, "Si28": 2.339, "Ge25": 2.393}, "bond_angles_degrees": [97.8, 102.1, 110.5, 113.5, 114.4, 116.3]}], "end": [{"atom": "H213", "bonds_angstrom": {"H214": 0.772}}, {"atom": "H214", "bonds_angstrom": {"H213": 0.772}}, {"atom": "Ge3", "bonds_angstrom": {"Si108": 2.333, "Si12": 2.41, "Si11": 2.416}, "bond_angles_degrees": [106.5, 114.6, 125.1]}, {"atom": "Si11", "bonds_angstrom": {"Si19": 2.35, "Si8": 2.375, "Si24": 2.394, "Ge3": 2.416}, "bond_angles_degrees": [101.6, 105.3, 106.8, 113.7, 114.2, 115.1]}, {"atom": "Si19", "bonds_angstrom": {"Si11": 2.35, "Si28": 2.356, "Si10": 2.432, "Ge25": 2.437}, "bond_angles_degrees": [101.7, 107.1, 108.1, 110.3, 110.8, 117.5]}]}, "near_atoms_in_HSE06_angstrom": {"start": {"H214": [-0.07, 0.99, 0.88], "H213": [0.37, -1.02, -1.4], "Si19": [-1.03, 0.2, 1.96], "Si10": [0.59, 2.32, 0.07], "Ge3": [-0.6, -2.11, -0.95], "O110": [1.3, 1.81, -1.3], "Si11": [-2.28, -1.02, 0.42], "O111": [2.84, -0.19, -1.01], "O144": [-2.3, 1.85, -1.08], "Si28": [0.54, -1.01, 3.2], "Si4": [2.75, 1.22, -1.81], "Si1": [-1.43, 3.17, -0.73], "Si15": [3.4, -1.14, 0.22], "Si8": [-3.44, 0.74, -0.67], "O200": [-1.77, -0.06, -3.27], "Si12": [0.54, -3.72, 0.4], "Si18": [1.9, 3.23, 1.78], "Ge25": [-2.32, 1.75, 3.24], "Si108": [-2.12, -3.08, -2.42], "O191": [2.76, 1.01, -3.42], "O177": [0.52, 0.28, -4.48], "Si122": [-0.99, 0.79, -4.41], "O207": [-4.13, 0.29, -2.08], "Si24": [-3.68, -2.31, 1.86], "O172": [-3.32, -2.05, -2.82], "O163": [-2.69, -4.12, -1.32], "O211": [-1.79, -3.92, -3.76]}, "top, those over 0.1 Å from the start": {"H214": [0.0, 0.0, 0.0], "H213": [0.16, -0.68, -0.71], "Si19": [-0.85, 0.33, 1.75], "Si10": [0.45, 2.03, 0.18], "Ge3": [-0.77, -2.15, -0.77], "O110": [1.23, 1.71, -1.24], "Si11": [-2.4, -0.97, 0.54], "O144": [-2.41, 1.87, -1.13], "Si18": [1.81, 3.15, 1.77]}, "end, those over 0.1 Å from the start": {"H214": [0.63, -1.11, -1.45], "H213": [0.06, -0.94, -1.93], "Si19": [-0.78, 0.41, 1.75], "Si10": [0.39, 1.97, 0.3], "Ge3": [-0.93, -2.36, -0.83], "O110": [1.16, 1.52, -1.11], "Si11": [-2.3, -0.89, 0.52], "O111": [2.89, -0.33, -1.07], "O144": [-2.42, 1.91, -1.18], "Si4": [2.63, 1.15, -1.73], "Si1": [-1.38, 3.08, -0.69], "Si18": [1.8, 3.18, 1.77], "Si108": [-2.27, -3.09, -2.59], "O191": [2.63, 1.02, -3.36], "O177": [0.51, 0.11, -4.51], "O207": [-4.16, 0.19, -2.07], "O172": [-3.37, -2.04, -3.15], "O163": [-2.85, -3.97, -1.36], "O211": [-1.83, -4.04, -3.8]}}, "other_routes_in_r²SCAN": ["Its top lies 0.01 eV over the given one's."], "run_times": ["r²SCAN relaxation in our DFT code (212 atoms): 55 s on 16 vCPUs (AMD EPYC).", "r²SCAN single point with a search for lower states in our DFT code, 5 runs (211 to 213 atoms): 92 to 626 s each on 16 vCPUs (AMD EPYC, Intel Xeon).", "sketches of the reaction's routes from a model of springs: 4 s on 2 vCPUs (Intel Xeon).", "searches for saddles and their ends with a learned potential, and not DFT (213 atoms): 20 s on one shared H100.", "r²SCAN single point in our DFT code, 3 runs (213 atoms): 32 to 137 s each on 16 vCPUs (AMD EPYC, Intel Xeon).", "r²SCAN relaxation of a reaction's end in our DFT code, 7 runs (211 to 213 atoms): 75 to 261 s each on 16 vCPUs (AMD EPYC, AMD EPYC 9755, Intel Xeon).", "r²SCAN elastic band in our DFT code, 2 runs (213 atoms): 746 to 1,165 s each on 16 vCPUs (AMD EPYC, Intel Xeon).", "HSE06 relaxation in our DFT code (212 atoms): 258 s on 16 vCPUs (AMD EPYC).", "HSE06 single point with a search for lower states in our DFT code (212 atoms): 30 s on one H200.", "HSE06 relaxation of a reaction's end in our DFT code, 2 runs (213 atoms): 339 to 499 s each on 16 vCPUs (Intel Xeon).", "HSE06 elastic band in our DFT code (213 atoms): 2,349 s on 32 vCPUs (Intel Xeon).", "HSE06 single point with a search for lower states in our DFT code, 4 runs (211 to 213 atoms): 414 to 1,503 s each on 32 vCPUs (AMD EPYC, AMD EPYC 9755, Intel Xeon).", "HSE06 relaxation of a reaction's end in our DFT code (211 atoms): 19 s on one H100.", "HISS single point with a search for lower states in our DFT code, 4 runs (211 to 213 atoms): 434 to 921 s each on 32 vCPUs (AMD EPYC, Intel Xeon).", "HISS single point with a search for lower states in our DFT code (212 atoms): 56 s on one H200.", "r²SCAN displacements of hydrogen in our DFT code, 3 runs (213 atoms): 290 to 514 s each on 16 vCPUs (AMD EPYC, Intel Xeon)."]}